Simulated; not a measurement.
{"formula": "LaMgRh2Si2", "space_group": "P-3m1", "property": "relaxed structure and formation energy", "method": {"name": "r²SCAN", "program": "dft", "known_error": "On alloys and other crystals with few anions or none in our tests, it missed measured formation enthalpies by 0.05 eV per atom and volumes by 1.5% on average. Its competing phases and elements may have used any of our builds. Put on one zero, their energies agreed within 0.13 meV per atom in nine of ten, but about one magnetic run in fifty ended in another state."}, "notes": ["A learned potential took the relaxation's first steps, and DFT finished it. No distortion of lower symmetry was looked for, except any that an order of spins or orbitals brings, so the crystal may be unstable against one.", "The hull is built from a list of measured and predicted phases of these elements, in the same method. Most of those were relaxed by a learned potential and then loosely by DFT, which in a few left the potential's cell as it was.", "In our tests the cohesive energies of 22 transition metals missed by 0.4 eV per atom on average, and a compound carries its elements' errors in proportion.", "The states at the Fermi level are averaged over about 0.1 eV.", "The formation energy is relative to double hcp La, hcp Mg, fcc Rh and diamond Si.", "Our list of phases has no other structure of this formula, so none was compared."], "values": {"formation_energy_eV_per_atom": -0.922, "energy_above_hull_meV_per_atom": 23, "cohesive_energy_eV_per_atom": 5.23, "band_gap_eV": 0.0, "states_at_fermi_level_per_eV_per_atom": 0.45, "unenhanced_sommerfeld_coefficient_mJ_per_K2_per_mol_of_atoms": 1.06, "density_g_per_cm3": 6.48, "volume_Å3_per_atom": 18.15, "magnetic_order": "none", "dimensions_of_bonding": 3, "is_polar": false, "nearest_neighbours_Å": {"Rh–Si": 2.43, "Mg–Rh": 2.62, "La–Si": 3.18}, "neighbours": {"La": "6 Si at 3.18 Å, 2 Mg at 3.53 Å and 6 Rh at 3.54 Å", "Mg": "6 Rh at 2.62 Å, 6 Si at 2.85 Å and 2 La at 3.53 Å", "Rh": "4 Si (1 at 2.43 and 3 at 2.49 Å), 3 Mg at 2.62 Å, 3 Rh at 3.10 Å and 3 La at 3.54 Å", "Si": "4 Rh (1 at 2.43 and 3 at 2.49 Å), 3 Mg at 2.85 Å and 3 La at 3.18 Å"}, "shortest_distances_of_other_pairs_Å": {"Si–Si": 3.83}, "lowest_mixture_of_other_formulas": [{"formula": "LaRh2Si2", "space_group": "I4/mmm", "share_of_atoms": 0.776, "formation_energy_eV_per_atom": -1.129, "structure_is_from": "the Materials Project"}, {"formula": "Mg44Rh7", "space_group": "F-43m", "share_of_atoms": 0.167, "formation_energy_eV_per_atom": -0.228, "structure_is_from": "the Materials Project"}, {"formula": "LaMg2Si2", "space_group": "P4/mmm", "share_of_atoms": 0.057, "formation_energy_eV_per_atom": -0.527, "structure_is_from": "the Materials Project"}], "energy_above_that_mixture_meV_per_atom": 23}, "structure": {"cell": {"a": 4.222, "c": 7.053}, "sites": [["La", "1a", 0, 0, 0], ["Mg", "1b", 0, 0, 0.5], ["Rh", "2d", "1/3", "2/3", 0.3647], ["Si", "2d", "1/3", "2/3", 0.7098]], "relaxed_in": "r²SCAN", "before_relaxation": {"source": "a calculated one from the Alexandria database", "space_group": "P-3m1", "cell": {"a": 4.254, "c": 6.998}, "sites": [["La", "1a", 0, 0, 0], ["Mg", "1b", 0, 0, 0.5], ["Rh", "2d", "1/3", "2/3", 0.3614], ["Si", "2d", "1/3", "2/3", 0.7144]]}}, "notes_on_the_results": {"notes": ["No lower state came from starting with parallel or opposed spins."]}, "run_times": {"relaxation_and_ground_state": ["The learned potential PET-MAD, first guess at the structure, which DFT may not use (6 atoms): 14 s on 4 vCPUs (AMD EPYC).", "r²SCAN single point, 11 runs: from 5 s (6 atoms, 375 k-points, light settings) to 15 s (12 atoms, 225 k-points, spin-polarised, light settings) on 4 vCPUs (AMD EPYC), summing to 1.9 min.", "r²SCAN single point, 2 runs (12 atoms, 250 k-points, spin-polarised, light settings): 9 to 13 s each on 16 vCPUs (AMD EPYC).", "r²SCAN relaxation (6 atoms, 450 k-points, 5 steps): 15 s on 4 vCPUs (AMD EPYC).", "r²SCAN single point with band energies (6 atoms, 450 k-points, bands at 231 k-points): 16 s on 4 vCPUs (AMD EPYC).", "Together these used 17 vCPU-minutes."]}}